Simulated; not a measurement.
{"formula": "RaAlSi5O2N7", "space_group": "P1", "property": "refractive index and optical absorption", "method": {"name": "r²SCAN by independent particles, moved to HSE06's gap, without excitons, local fields, phonons or spin–orbit coupling", "program": "dft", "known_error": "In our tests on 54 crystals with direct gaps over 1.2 eV, it missed the refractive index measured below the gap by 3% on average, while Abbe numbers were about a quarter too high, and absorption near the edge was often only half the measured."}, "notes": ["The remaining notes are on the crystal's structure and ground state.", "Nearly all the compounds of Ra from which the hull is built are copies of like elements' compounds, so a missing competing phase is likelier than usual.", "The gap in r²SCAN is typically 20 to 30% too narrow, by our tests."], "structure": {"cell": {"a": 4.906, "b": 6.788, "c": 6.842, "alpha": 74.27, "beta": 69.6, "gamma": 69.08}, "sites": [["Ra", "1a", 0, 0, 0], ["Al", "1a", 0.6393, 0.5159, 0.153], ["Si", "1a", 0.1379, 0.3196, 0.3404], ["Si", "1a", 0.3053, 0.8423, 0.4824], ["Si", "1a", 0.3211, 0.4484, 0.8602], ["Si", "1a", 0.6323, 0.1279, 0.5418], ["Si", "1a", 0.8088, 0.6413, 0.6639], ["O", "1a", 0.4378, 0.7595, 0.2537], ["O", "1a", 0.8899, 0.485, 0.4967], ["N", "1a", 0.0321, 0.085, 0.4559], ["N", "1a", 0.056, 0.4328, 0.1046], ["N", "1a", 0.1322, 0.6682, 0.6884], ["N", "1a", 0.457, 0.2097, 0.7773], ["N", "1a", 0.5028, 0.2871, 0.3276], ["N", "1a", 0.5885, 0.5396, 0.8933], ["N", "1a", 0.5891, 0.8788, 0.5536]], "relaxed_in": "r²SCAN", "starting_structure": "a guess, made by putting other elements into another crystal's structure, with its cell estimated from like compounds, by learned potentials and a fit to DFT's volumes"}, "values": {"refractive_index_at_long_wavelengths": 1.91, "electronic_permittivity": 3.65, "refractive_index_at_589_nm": 1.94, "refractive_index_at_589_nm_by_polarisation": {"at 32° from c": 1.92, "at 53° from b": 1.94, "at 19° from a": 1.95}, "birefringence_at_long_wavelengths": 0.025, "birefringence_at_589_nm": 0.026, "abbe_number": 48, "onset_of_direct_absorption_at_1_per_μm_eV": 5.92, "onset_above_band_gap_eV": 0.79, "onset_of_direct_absorption_at_10_per_μm_eV": 6.34, "direct_absorption_at_589_nm_per_μm": 0, "efficiency_of_an_ideal_solar_cell_0.5_μm_thick_by_direct_absorption_percent": 0.0}, "ground_state": {"method": "r²SCAN", "program": "dft", "energy_above_hull_meV_per_atom": 0, "magnetic_order": "none"}, "notes_on_the_results": {"notes": ["Every transition is moved up by 0.78 eV, which makes the least direct gap 5.79 eV, as in HSE06. The band gap in HSE06 is 5.13 eV, and without phonons nothing is absorbed between the two.", "The transition across r²SCAN's least direct gap, at Γ, is weak: its Kane energy 2|p|²/m is 0.38 eV, as a mean over polarisations. The first transition at that point whose mean Kane energy is 1 eV or more lies 0.65 eV higher.", "Some polarisation reaches 1 per μm at 5.85 eV, and at 5.97 eV all of them do, a spread of 0.12 eV. The first polarisation lies at 16° from a and the last nearly perpendicular to the ab plane, 71° apart.", "Up to 13 eV, the mean ε₂, smoothed by 0.1 eV, has a peak of 4.8 at 11.3 eV.", "The onsets share the error of HSE06's gap. In our tests on crystals other than halides to which it gave 4 to 6 eV, HSE06 missed 14 measured band gaps by 0.4 eV on average, nearly always too narrow, and 28 edges of absorption by as much, either way."]}, "run_times": {"this_property": ["HSE06 single point with band energies (16 atoms, 36 k-points, bands at 6 k-points): 27 s on 16 vCPUs (Intel Xeon).", "r²SCAN single point with independent-particle optics, 2 runs (16 atoms, 96 k-points): 75 s (1 k-point for the optics, 34 empty bands) and 40 min (50 empty bands, k·p interpolation between the k-points) on 4 vCPUs (Intel Xeon).", "Together these used 2.9 vCPU-hours."]}}